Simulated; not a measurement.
{"formula": "Ba4Fe3O10", "space_group": "Cmce", "property": "effective masses", "method": {"name": "r²SCAN+U without spin–orbit coupling or phonons, as the bare bands' conductivity masses, averaged over each edge's carriers at 300 K", "program": "The DFT code and BoltzTraP2 26.3.1"}, "notes": ["A carrier's mass is the harmonic mean over directions.", "The distance to the next band is the least at one k-point, among the states within 0.1 eV of the edge.", "A density-of-states mass is that of one band with both spins which would hold as many carriers.", "The moments are held in their order, which a real crystal may have lost at 300 K. Another order, even of nearly the same energy, can halve or double a heavy mass.", "These masses can depend strongly on the U, and with the same U two codes differed by a quarter in one of our tests. Real carriers in such a crystal may hop as small polarons, which are left out.", "Coordinates of k are in the reciprocal axes of the conventional cell.", "The remaining notes are on the crystal's structure and ground state.", "In our tests on oxides, the gap in r²SCAN with a U missed measured ones by 0.5 eV on average, and was about as often too wide as too narrow.", "r²SCAN+U can choose the wrong magnetic order, or give one to a crystal that really has none."], "caution": "Some of these results are doubtful; see the notes after them.", "values": {"electron_mass_mₑ": 20, "electron_masses_by_direction_mₑ": {"along c": 12, "along b": 22, "along a": 40}, "electron_density_of_states_mass_mₑ": 10, "effective_density_of_conduction_states_at_300_K_per_cm3": 7.9e+20, "conduction_bottom_at": "Γ", "distance_to_the_next_conduction_band_of_its_spin_eV": 0.0, "distance_to_the_conduction_bottom_of_the_other_spin_eV": 0.62, "hole_mass_mₑ": 7.7, "hole_masses_by_direction_mₑ": {"along a": 5.1, "along c": 6.5, "along b": 23}, "hole_density_of_states_mass_mₑ": 8.6, "effective_density_of_valence_states_at_300_K_per_cm3": 6.4e+20, "valence_top_at": "Γ", "distance_to_the_next_valence_band_of_its_spin_eV": 0.0, "distance_to_the_valence_top_of_the_other_spin_eV": 0.71}, "structure": {"cell": {"a": 5.729, "b": 13.098, "c": 12.891}, "sites": [["Ba", "8f", 0, 0.0355, 0.361], ["Ba", "8f", 0, 0.2422, 0.1074], ["Fe", "4a", 0, 0, 0], ["Fe", "8f", 0, 0.1262, 0.8469], ["O", "8e", 0.25, 0.3774, 0.25], ["O", "8f", 0, 0.0287, 0.1467], ["O", "8f", 0, 0.2356, 0.3551], ["O", "16g", 0.22, 0.1017, 0.9685]], "relaxed_in": "r²SCAN+U (U = 2.5 eV on Fe)", "starting_structure": "a guess, made by putting other elements into another crystal's structure, and relaxing or resizing it with learned potentials"}, "ground_state": {"method": "r²SCAN+U", "program": "dft", "energy_above_hull_meV_per_atom": 13, "magnetic_order": "ferrimagnetic", "kind_of_order_is_decided_in_this_method": false}, "notes_on_the_results": {"notes": ["HSE06 puts the conduction bottom at zone-boundary point k = (0, 1, 0), so the electrons' masses may differ from these.", "HSE06 puts the valence top at zone-boundary point k = (0, 1, 0), so the holes' masses may differ from these.", "The remaining notes are on the crystal's structure and ground state.", "The magnetic order is undecided, since the lowest states are too close to rank with confidence."], "on_the_method": {"known_error": "We have no test on magnets or on bands as narrow as its electrons' and holes', whose masses depend strongly on the functional and the U, and whose real carriers often hop as small polarons."}}, "run_times": {"this_property": ["r²SCAN+U single point with band energies, 7 runs (34 atoms, 80 k-points, spin-polarised): from 24 s (bands at 1 k-point) to 3.7 min (bands at 320 k-points) on 16 vCPUs (AMD EPYC), summing to 14 min.", "BoltzTraP2, band interpolation and Boltzmann transport (34 atoms, 8 bands, 491 irreducible k-points): 20 s on 4 vCPUs (AMD EPYC).", "Together these used 3.8 vCPU-hours."]}}